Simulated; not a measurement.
{"formula": "Rb6Si10O23", "space_group": "Amm2", "property": "elastic stiffness", "method": {"name": "r²SCAN, from the stresses under strains of about 1% with the atoms relaxed, at 0 K", "program": "dft", "known_error": "In our tests of r²SCAN on semiconductors and insulators without moments, the bulk modulus was typically 6% from the measured one (167 crystals), and the shear modulus 4%, mostly too high (57)."}, "notes": ["The constants are the independent ones, in Voigt's notation, with x along a and y in the plane of a and b.", "The first three moduli are a polycrystal's, as Hill's means of Reuss's and Voigt's bounds, and they give the sound speeds and the Debye temperature. The hydrostatic bulk modulus is a single crystal's, in the limit of zero pressure. The minimum conductivity is Cahill's estimate of what vibrations alone would carry in the same solid fully disordered, at high temperature, and isn't the crystal's.", "An elastically stable crystal can still have unstable vibrations.", "The remaining notes are on the crystal's structure and ground state.", "The gap in r²SCAN is typically 20 to 30% too narrow, by our tests."], "values": {"bulk_modulus_GPa": 40.0, "shear_modulus_GPa": 30.7, "young_modulus_GPa": 73.3, "poisson_ratio": 0.2, "elastically_stable": true, "elastic_constants_GPa": {"C11": 99.7, "C12": -0.7, "C13": 5.4, "C22": 95.4, "C23": 34.8, "C33": 88.1, "C44": 23.0, "C55": 29.5, "C66": 26.0}, "density_g_per_cm3": 3.14, "hydrostatic_bulk_modulus_GPa": 39.8, "bulk_modulus_bounds_GPa": [39.8, 40.2], "shear_modulus_bounds_GPa": [29.4, 31.9], "universal_anisotropy_index": 0.45, "bulk_over_shear_modulus": 1.31, "young_moduli_along_x_y_z_GPa": [99.3, 81.6, 75.1], "linear_compressibilities_along_x_y_z_per_TPa": [9.67, 7.74, 7.7], "longitudinal_sound_speed_km_per_s": 5.08, "transverse_sound_speed_km_per_s": 3.12, "mean_sound_speed_km_per_s": 3.45, "debye_temperature_K": 409, "minimum_lattice_thermal_conductivity_W_per_m_K": 1.0}, "structure": {"cell": {"a": 8.06, "b": 16.308, "c": 9.344}, "sites": [["Rb", "2a", 0, 0, 0], ["Rb", "2b", 0.5, 0, 0.0076], ["Rb", "4d", 0, 0.1215, 0.6356], ["Rb", "4e", 0.5, 0.1189, 0.6487], ["Si", "4c", 0.1997, 0, 0.3559], ["Si", "8f", 0.1906, 0.1955, 0.9734], ["Si", "8f", 0.3119, 0.1731, 0.2745], ["O", "2a", 0, 0, 0.3256], ["O", "4c", 0.2481, 0, 0.5184], ["O", "4d", 0, 0.1872, 0.0346], ["O", "4e", 0.5, 0.1854, 0.3337], ["O", "8f", 0.1906, 0.2147, 0.3906], ["O", "8f", 0.2493, 0.1208, 0.881], ["O", "8f", 0.2705, 0.077, 0.2582], ["O", "8f", 0.2999, 0.2159, 0.1191]], "relaxed_in": "r²SCAN", "starting_structure": "a measured one from the Crystallography Open Database"}, "ground_state": {"method": "r²SCAN", "program": "dft", "energy_above_hull_meV_per_atom": 0, "magnetic_order": "none"}, "run_times": {"this_property": ["r²SCAN relaxation in a fixed cell for the elastic constants, 6 runs (39 atoms, 36 k-points): from 2.1 min (6 steps) to 5.2 min (8 steps) on 4 vCPUs, summing to 22 min.", "r²SCAN relaxation in a fixed cell for the elastic constants (39 atoms, 36 k-points, 2 steps): 21 s on 16 vCPUs (AMD EPYC).", "Together these used 92 vCPU-minutes."]}}